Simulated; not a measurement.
{"formula": "Ba2Y(BO3)2Cl", "space_group": "P2_1/m", "property": "lattice thermal conductivity", "of": {"temperature_K": 600}, "method": {"name": "the phonons' Boltzmann equation with three-phonon, four-phonon and isotope scattering, and wave-like tunnelling between branches, on forces from r²SCAN", "program": "The DFT code, phono3py 4.13 and FourPhonon 1.3, with our own scripts for the force constants", "known_error": "In our tests near 300 K, some in PBEsol, crystals that were too anharmonic for this method or had imaginary modes came out at 0.3 to 4 times the measured value."}, "notes": ["The crystal is taken as perfectly ordered, and any mixing of its elements on one kind of site, as in a solid solution, would usually lower the conductivity, and greatly if their masses differ widely.", "An element's sites are numbered in the order in which the structure lists them.", "Wavevectors q are in the reciprocal axes of the conventional cell.", "The remaining notes are on the crystal's structure and ground state.", "The gap in r²SCAN is typically 20 to 30% too narrow, by our tests."], "caution": "Some of these results are doubtful; see the notes after them.", "values": {"conductivity_W_per_m_K": null}, "structure": {"cell": {"a": 6.436, "b": 5.308, "c": 11.31, "beta": 96.08}, "sites": [["Ba", "2e", 0.0923, 0.25, 0.2061], ["Ba", "2e", 0.3428, 0.25, 0.5751], ["Y", "2e", 0.3471, 0.25, 0.9131], ["B", "2e", 0.6237, 0.25, 0.2746], ["B", "2e", 0.7895, 0.25, 0.9269], ["O", "2e", 0.4758, 0.25, 0.3535], ["O", "2e", 0.9924, 0.25, 0.9059], ["O", "4f", 0.2913, 0.5278, 0.7624], ["O", "4f", 0.3247, 0.5303, 0.0656], ["Cl", "2e", 0.8509, 0.25, 0.5862]], "relaxed_in": "r²SCAN", "starting_structure": "a calculated one from the Materials Project"}, "ground_state": {"method": "r²SCAN", "program": "dft", "energy_above_hull_meV_per_atom": 0, "magnetic_order": "none"}, "notes_on_the_results": {"notes": ["The conductivity isn't settled, since at 600 K the calculated widths of its phonons are on average 8.6% of their frequencies, and we trust this perturbation theory only up to 8%. Without four-phonon scattering, whose calculated rates are unsure once they are so high, the mean width would be 5.6%. The fitted force constants give no imaginary phonon.", "The solution itself came to 0.88 W/(m K), as a mean over directions. That and the figures below may be far off, and count as no values. In our tests, crystals that were too anharmonic mostly came out at 0.4 to 0.9 times their measured conductivities, but CuI at 4 times. The force constants were fitted to the forces in 70 randomly displaced supercells, with Born charges found by perturbation theory with r²SCAN.", "By direction, the solution came to 0.96 W/(m K) along a, 1.00 along b and 0.71 along c, and its principal values are 0.64, 1.00 and 1.00. The lowest lies 20° from the normal to a and b.", "The heat capacity is 2.28 MJ/(m³ K). In displacements as large as classical thermal motion's, the cubic forces are 19% of the harmonic ones. The strongest bonds set that figure, which says little of a loosely held atom. Over all the modes, most of which carry little heat, the phonons' widths are on average 8.6% of their frequencies, and would be 5.6% without four-phonon scattering. Four-phonon collisions make 23% of the scattering of those that carry the heat.", "Half of the heat is carried by phonons below 44 cm⁻¹, and nine tenths below 278, in a spectrum that reaches 1418 and whose widest gap runs from 970 to 1182. Half is carried by free paths of over 5.1 nm, in modes that hold 0.58% of the heat capacity. Half is carried by phonons that are faster than 2.2 km/s, and half by those that live longer than 2.2 ps. These medians follow whichever modes still carry the heat, so more scattering can raise them.", "By frequency, in steps of 50 cm⁻¹ from zero, the shares of the heat are 58, 18, 5, 4, 3, 4, 2 and 1%, with 5% above 400. By branch, counted from the lowest at each wavevector, the first 6 carry 23, 22, 17, 3, 4 and 1%, and the other 66 together 29%.", "These are the 8 modes with the largest shares of the heat on this mesh of 315 wavevectors, each with its number of equivalent wavevectors, its frequency, speed and lifetime, and their joint share: branch 3 at q = (0, 0, 1/5), ×2, 26 cm⁻¹, 4.4 km/s, 9.8 ps, 4.3%; branch 1 at q = (0, 0, 1/5), ×2, 14 cm⁻¹, 2.3 km/s, 30 ps, 3.7%; branch 3 at q = (0, 1/9, 0), ×2, 39 cm⁻¹, 4.9 km/s, 4.8 ps, 3.4%; branch 2 at q = (0, 1/9, 0), ×2, 24 cm⁻¹, 3.4 km/s, 9.2 ps, 3.0%; branch 2 at q = (0, 1/9, 1/5), ×4, 26 cm⁻¹, 2.9 km/s, 7.1 ps, 2.9%; branch 1 at q = (1/7, 0, 0), ×2, 18 cm⁻¹, 2.4 km/s, 16 ps, 2.8%; branch 3 at q = (1/7, 0, 0), ×2, 42 cm⁻¹, 4.6 km/s, 3.9 ps, 2.5%; branch 2 at q = (1/7, 0, 0), ×2, 20 cm⁻¹, 2.9 km/s, 8.0 ps, 2.0%. The modes nearest Γ also stand for the longer waves that the mesh misses, so their shares, and those of the lowest frequencies, depend on the mesh. The four-phonon rates are sampled at random, so the lifetime and share of a mode that is scattered mostly that way can be far off.", "It would be 18% higher without four-phonon scattering, 1% higher with one isotope of each element, and the same by relaxation times, which treat every collision as resisting the flow. Tunnelling between modes gives 48% of it, or 0.43 W/(m K), which is left out of the shares of the heat above. Our own correction for the longest sound waves, which phono3py's mesh samples poorly, gives 8% of the conductivity. In grains of 100 nm, whose walls scatter every phonon, it is 0.83 W/(m K), or 94% as much. That includes 0.43 W/(m K) of tunnelling, which was calculated again with the walls' scattering added to the modes' widths. Of the heat in those grains, tunnelling aside, half is carried below 48 cm⁻¹ and nine tenths below 294, and the lowest three branches carry 58%. With tunnelling, the conductivity within such a grain is 0.91 W/(m K) along a, 0.95 along b and 0.64 along c. Tunnelling isn't calculated again for the mean values without four-phonon scattering and with one isotope of each element, but is held at 0.43 W/(m K).", "By the fitted force constants, the lowest optical mode at Γ is 53 cm⁻¹, moving the atoms mostly along a, with 54% of its kinetic energy on Ba (44% on Ba2), 17% on Cl, 16% on Y and 11% on O; and the lowest mode of the waves that double the cell, at q = (0, 0, 1/2), is 30 cm⁻¹, moving the atoms mostly along b, with 53% of its kinetic energy on Ba (49% on Ba1), 23% on Y and 20% on O. Under 40 cm⁻¹ the fit can be off by tens of cm⁻¹, and can hide a weak instability. A mode can be low because its atoms are heavy, so these shares needn't show which atom is held most loosely.", "At 600 K its phonons are strongly damped. Heat then also shifts their frequencies, which is left out, and can change the value by a third or more.", "A separate calculation of its harmonic spectrum, by frozen waves, found no imaginary mode at its own wavevectors."]}, "run_times": {"this_property": ["Drawing of randomly displaced supercells: 3 s on 4 vCPUs (AMD EPYC).", "r²SCAN single point, 68 runs: from 8 s (120 atoms, 1 k-point) to 32 s (120 atoms, 6 k-points) on 16 vCPUs (AMD EPYC), summing to 15 min.", "r²SCAN single point, 6 runs (72 atoms): from 15 s (2 k-points) to 20 s (3 k-points) on 4 vCPUs (AMD EPYC), summing to 1.7 min.", "r²SCAN DFPT permittivity and Born charges with their ground state (24 atoms, 24 k-points, further k-points of its own for the field's response): 22 s on 16 vCPUs (AMD EPYC).", "phono3py and FourPhonon, phonon Boltzmann transport with three-phonon scattering and randomly sampled four-phonon processes, after a fit of force constants to given forces (24 atoms, 315 three-phonon q-points): 10 min on 16 vCPUs (Intel Xeon).", "Together these used 6.9 vCPU-hours."]}}